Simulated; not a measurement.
{"subject": "A step of wet etching: the Si–Ge bond of Si(GeH₃)₃–GeH₃, attacked in water by H₂O₂ with HF, as an oxidant, with 3 further water molecules", "context": "The cluster is a free molecule that stands for one site of SiGe, with no lattice to hold it. The etchant is met in mixtures of HF and H₂O₂. Clusters and etchants are crossed systematically, so this needn't be a workable etch, and one step's rate isn't a film's etch rate.", "cluster_smiles": "[GeH3][Si:1]([GeH3])([GeH3])[GeH3:2]", "etchant_smiles": "[OH:3][OH:4].F", "numbered_atoms": "1 is the centre, 2 leaves it, and 3 or an atom like it attacks, and parts from 4. Protons on N, O, S and halogens are free to move, so the names are of the starting forms.", "total_charge": 0, "method": {"search": "A learned potential (OrbMol-v2), with a correction for the solvent that we fitted to DFT, searched at random for the complexes, intermediates and saddles, with protons passing directly or by way of the other molecules. It kept only paths on which the named etchant breaks the named bond, though a water may bind the centre too, and which leave the cluster's other bonds whole. So an attack by another of the molecules, on another bond or on a capping group may be faster. Most of that search ran on a quicker network that we taught to copy the potential, which then refined the lowest. All structures are closed shells, so no path by way of radicals, or of the solid's own electrons and holes, was searched.", "structures_and_vibrations": "B3LYP-D4 in PySCF, in a C-PCM continuum of water with SMD's radii (but at least 2 Å for metals), then converged the lowest candidates, followed each saddle downhill to both its ends by relaxations in short steps, and gave the vibrations, by differences of its forces. Its basis is def2-SVP on H to F, and def2-TZVP on heavier atoms without the main groups' f functions, with diffuse functions on N, chalcogens and halogens. Every structure, vibration and energy here is from DFT or beyond. ", "energies": "Final energies are single points by PySCF, in the def2-TZVPD basis with density fitting, in SMD's continuum of water at 25 °C, with SMD18's radii for Br and I and at least 2 Å for each metal. Elements past Kr have def2's scalar-relativistic core potentials, and there is no other relativity, no spin–orbit coupling and no counterpoise correction. The second continuum is C-PCM, with 1.2 times the van der Waals radii (1.32 Å for H, and at least 2.4 Å for metals) and no surface tensions. The values in a vacuum are on the same structures. There most ions with two or more negative charges don't bind their last electrons, which only the basis holds in. CCSD(T) is a composite estimate of its basis limit in a vacuum, with ωB97M-V's solvation energy added: Hartree–Fock in quadruple zeta, MP2's correlation extrapolated from triple and quadruple zeta (both by PySCF), and Psi4's DLPNO-CCSD(T) less its local MP2 in triple zeta, with its normal cut-offs, but for a tight one on pairs and looser ones on triples. The bases are jun-cc-pV(n+d)Z for H, B to F and Al to Cl, cc-pwCVnZ for the d block, and aug-cc-pwCVnZ less its highest diffuse shell for the heavier p block, with core potentials from Cu on. The d block's outer cores and the heavier p block's d shells are correlated, and other cores are frozen. On 14 small reactions of ours, the local approximation was 0.014 eV (0.6% of their mean size) from canonical CCSD(T) on average, and at most 0.04 eV (3%), and bound every complex a little too weakly.", "charges_and_bond_orders": "Charges, Wiberg's bond orders (both in intrinsic atomic orbitals) and frontier levels are ωB97M-V's in SMD. Atoms are numbered by their lines in that point's own structure, and angles are in degrees.", "free_energies": "A free energy adds to each method's energy the zero-point and thermal terms of a rigid rotor and harmonic oscillator, with Grimme's free-rotor entropy for soft modes, at 1 mol/L. Each state is the lowest arrangement that was found for it, with no symmetry number or entropy of conformers, so values are for one bond. Changes of conformer and of hydrogen bonds, the moves of protons away from an intermediate's centre or within the reactants' and products' complexes, and a metal's uptake of water are all taken to be fast.", "barriers_and_rates": "The barrier is the largest rise in free energy along the path, from the separate reactants, their complex, or any intermediate that is reached before that rise's top. B3LYP-D4, with estimated thermal terms, judges which minima off the path are so reached. But where such a minimum seemed deep enough to raise the barrier, and its way in lay within about 30 kJ/mol of that top, ωB97M-V at 25 °C settles it for all methods. Every method's barrier is along the path that is lowest by ωB97M-V, which needn't be its own lowest. Rates are Eyring's, with no tunnelling or recrossing. The continuum is that of pure water at 25 °C at every temperature, which is a rough stand-in for a hot or concentrated bath, and its own entropy is counted in the energy. Bringing molecules together costs a gas's entropy here, so a barrier from the separate reactants probably grows too fast with temperature, by roughly 15 kJ/mol in 100 K, and these rates give no reliable activation energy."}, "known_errors": "These calculations missed their check against measurements, in every method. On 31 measured rates of molecules in water, ωB97M-V's barriers are 13 kJ/mol (17%) off on average, which is over a hundredfold in rate. It orders 49 of 53 clearly different pairs of molecules' rates rightly, but its differences are about as far off as the measured ones are large. Against 19 etch rates of Si, Ge and their compounds, each taken as one site's barrier, it's 27 kJ/mol (30%) off, and orders only 16 of 21 clear pairs rightly, so it doesn't predict selectivities. Its 22 activation energies are 30 kJ/mol (51%) too low on average. No molecule tested an oxidation, fluoride's attack on Si, or any bond of Si or Ge but Si–O, and nothing tested HfO₂, ZrO₂, a low-k film or any III–V compound but AlN. For bonds of Ge, ωB97M-V rightly makes SiGe slower than Si in TMAH, but with a barrier 40 kJ/mol (46%) too high. That of Ge in H₂O₂ is 57 (83%) too high, which wrongly makes it slower than Si there, though it really etches far faster. In our oxidations by peroxides, ωB97M-V is on average 14 kJ/mol (about 12% of the barrier) above CCSD(T) at 100 highest saddles whose O–O is over 1.7 Å, by up to 49, but on average level with it at 292 shorter ones. So a barrier with a long O–O is probably too high, and its choice between two mechanisms with unlike O–O lengths is unreliable. The products' complex is the lowest oxidised form that was found, which may lie further steps beyond the last saddle. In our own tests, three new searches in place of the one, with an earlier and less thorough way of following them up, moved 102 barriers by 4 kJ/mol (6%) on average, 13 of them by over 10, and by at most 26. Converging and vibrating the structures again in a triple-zeta basis on every atom moved 21 smaller cases' barriers by 1.2 kJ/mol (1.4%) on average, and by at most 4. The forces leave out the grid's response. Adding it, on a finer grid, moved 34 structures' free energies by 0.3 kJ/mol on average (0.4% of a typical barrier), and by at most 3.", "separate_reactants": {"about": "The zero of every level is the cluster alone at 1 mol/L, and the etchant together with its waters at 1 mol/L, each in the continuum. That leaves out the coming together of HF and H₂O₂ from a dilute bath, whose free energy is +10 kJ/mol by ωB97M-V at 1 mol/L, from three waters round each.", "cluster": {"centre": "Si2", "centre's_charge": -0.01, "centre's_neighbours": [{"atoms": "Si2–Ge5", "group": "GeH₃, which leaves", "length_ang": 2.39, "bond_order": 0.99, "charge": 0.26}, {"atoms": "Si2–Ge1", "group": "GeH₃", "length_ang": 2.391, "bond_order": 0.99, "charge": 0.26, "angle_from_the_leaving_atom": 110}, {"atoms": "Si2–Ge3", "group": "GeH₃", "length_ang": 2.39, "bond_order": 0.99, "charge": 0.26, "angle_from_the_leaving_atom": 110}, {"atoms": "Si2–Ge4", "group": "GeH₃", "length_ang": 2.39, "bond_order": 0.99, "charge": 0.26, "angle_from_the_leaving_atom": 109}], "highest_filled_eV": -9.429, "lowest_empty_eV": 1.187}, "etchant_with_its_waters": {"molecules": "H₂O₂ + HF + 3 H₂O", "highest_filled_eV": -10.851}}, "mechanism": "oxidation in one step", "lowest_path_found": [{"point": "the reactants' complex", "molecules": "Ge₄SiH₁₂ + H₂O₂ + HF + 3 H₂O", "free_energy_at_25_C_kJ_per_mol": {"ωB97M-V": 24.2, "PBE0-D3(BJ)": 21.2, "r²SCAN-D4": 26.0, "LC-ωPBE-D3(BJ)": 21.2, "ωB97M-V in C-PCM": 42.4}, "energy_without_thermal_terms_by_ωB97M-V_kJ_per_mol": -27.0, "centre": "Si2", "centre's_charge": -0.02, "centre's_neighbours": [{"atoms": "Si2–Ge5", "group": "GeH₃, which leaves", "length_ang": 2.39, "bond_order": 0.99, "charge": 0.26}, {"atoms": "Si2–Ge1", "group": "GeH₃", "length_ang": 2.392, "bond_order": 0.99, "charge": 0.26, "angle_from_the_leaving_atom": 109}, {"atoms": "Si2–Ge3", "group": "GeH₃", "length_ang": 2.391, "bond_order": 0.99, "charge": 0.25, "angle_from_the_leaving_atom": 112}, {"atoms": "Si2–Ge4", "group": "GeH₃", "length_ang": 2.392, "bond_order": 0.99, "charge": 0.26, "angle_from_the_leaving_atom": 109}]}, {"point": "saddle 1", "what": "Between the two ends of its descents, Si2–O7 forms, Ge5–O7 forms, Si2–Ge5 breaks, O6–O7 breaks, H26 moves from F8 to O6, H27 moves from O9 to F8, H29 moves from O7 to O10 and H30 moves from O10 to O9.", "unstable_mode_per_cm": "538i", "that_mode_mostly_changes": ["O6–O7", "O6–H26", "Ge5–O7"], "free_energy_at_25_C_kJ_per_mol": {"ωB97M-V": 148.0, "PBE0-D3(BJ)": 134.5, "r²SCAN-D4": 100.1, "LC-ωPBE-D3(BJ)": 172.2, "ωB97M-V in C-PCM": 156.3}, "energy_without_thermal_terms_by_ωB97M-V_kJ_per_mol": 97.0, "centre": "Si2", "centre's_charge": 0.37, "centre's_neighbours": [{"atoms": "Si2–Ge5", "group": "GeH₃, which leaves", "length_ang": 2.496, "bond_order": 0.74, "charge": 0.22}, {"atoms": "Si2–Ge1", "group": "GeH₃", "length_ang": 2.405, "bond_order": 0.94, "charge": 0.19, "angle_from_the_leaving_atom": 127}, {"atoms": "Si2–Ge3", "group": "GeH₃", "length_ang": 2.397, "bond_order": 0.95, "charge": 0.2, "angle_from_the_leaving_atom": 118}, {"atoms": "Si2–Ge4", "group": "GeH₃", "length_ang": 2.512, "bond_order": 0.77, "charge": 0.06, "angle_from_the_leaving_atom": 88}, {"atoms": "Si2–O7", "group": "O(O)", "length_ang": 1.838, "bond_order": 0.43, "charge": -0.54, "hydrogen_bonds_accepted": 1, "angle_from_the_leaving_atom": 73}], "other_changing_bonds": [{"atoms": "Ge5–O7", "length_ang": 2.618, "bond_order": 0.15}, {"atoms": "O6–O7", "length_ang": 1.643, "bond_order": 0.78}, {"atoms": "O6–H26", "length_ang": 1.337, "bond_order": 0.31}, {"atoms": "O7–H29", "length_ang": 1.571, "bond_order": 0.16}, {"atoms": "F8–H26", "length_ang": 1.051, "bond_order": 0.51}, {"atoms": "O9–H30", "length_ang": 1.507, "bond_order": 0.2}, {"atoms": "O10–H29", "length_ang": 1.025, "bond_order": 0.66}, {"atoms": "O10–H30", "length_ang": 1.038, "bond_order": 0.63}]}, {"point": "the products' complex", "molecules": "Ge₄SiH₁₂O + HF + 4 H₂O", "free_energy_at_25_C_kJ_per_mol": {"ωB97M-V": -387.9, "PBE0-D3(BJ)": -371.5, "r²SCAN-D4": -379.4, "LC-ωPBE-D3(BJ)": -386.5, "ωB97M-V in C-PCM": -370.7}, "energy_without_thermal_terms_by_ωB97M-V_kJ_per_mol": -441.5, "centre": "Si2", "centre's_charge": 0.6, "centre's_neighbours": [{"atoms": "Si2–Ge5", "group": "GeH₃(O), which leaves", "length_ang": 3.195, "bond_order": 0, "charge": 0.81}, {"atoms": "Si2–Ge1", "group": "GeH₃", "length_ang": 2.395, "bond_order": 0.96, "charge": 0.22}, {"atoms": "Si2–Ge3", "group": "GeH₃", "length_ang": 2.401, "bond_order": 0.94, "charge": 0.19}, {"atoms": "Si2–Ge4", "group": "GeH₃", "length_ang": 2.4, "bond_order": 0.95, "charge": 0.2}, {"atoms": "Si2–O7", "group": "O(Ge)", "length_ang": 1.668, "bond_order": 0.74, "charge": -0.94, "hydrogen_bonds_accepted": 1}]}], "barrier": {"at_25_C_kJ_per_mol": {"ωB97M-V": 148.0, "PBE0-D3(BJ)": 134.5, "r²SCAN-D4": 100.1, "LC-ωPBE-D3(BJ)": 172.2, "ωB97M-V in C-PCM": 156.3}, "range_over_the_methods_kJ_per_mol": 72.1, "that_range_as_percent_of_ωB97M-V's_barrier": 49, "by_ωB97M-V_it_runs": "from the separate reactants to saddle 1", "its_parts_by_ωB97M-V_kJ_per_mol": {"energy_in_a_vacuum": 124.5, "the_continuum": -27.5, "zero_point_energy": -4.0, "thermal_enthalpy": 0.8, "minus_T_times_entropy": 54.3}, "the_same_rise_by_the_structures'_B3LYP-D4_kJ_per_mol": 132.6}, "rates": [{"celsius": 25, "barrier_by_ωB97M-V_kJ_per_mol": 148.0, "log10_of_the_rate_per_second_with_1_mol_per_L_of_etchant_with_its_parts_together": {"ωB97M-V": -13.1, "PBE0-D3(BJ)": -10.8, "r²SCAN-D4": -4.7, "LC-ωPBE-D3(BJ)": -17.4, "ωB97M-V in C-PCM": -14.6}}, {"celsius": 80, "barrier_by_ωB97M-V_kJ_per_mol": 158.3, "log10_of_the_rate_per_second_with_1_mol_per_L_of_etchant_with_its_parts_together": {"ωB97M-V": -10.5, "PBE0-D3(BJ)": -8.5, "r²SCAN-D4": -3.4, "LC-ωPBE-D3(BJ)": -14.1, "ωB97M-V in C-PCM": -11.8}}], "net_reaction": {"about": "That bond's reaction with the neutral reagent, between separate molecules in the continuum with no explicit water, each at 1 mol/L but for water, which is pure. The path's own products may differ from these, as by taking up water. Against eight measured equilibria, ωB97M-V's net reactions are 28 kJ/mol (109%) too favourable for the four in which HF replaces a borate's OH, and 6 (47%) off on average for the rest.", "smiles": "OO + [GeH3][Si]([GeH3])([GeH3])[GeH3] >> O + [GeH3][O][Si]([GeH3])([GeH3])[GeH3]", "free_energy_at_25_C_kJ_per_mol": {"ωB97M-V": -399.2, "PBE0-D3(BJ)": -377.5, "r²SCAN-D4": -389.2, "LC-ωPBE-D3(BJ)": -392.1, "CCSD(T)": -405.2, "ωB97M-V in C-PCM": -396.7}, "energy_without_thermal_terms_by_ωB97M-V_kJ_per_mol": -411.0}, "other_saddles_or_held_points": {"about": "These are the structures' own B3LYP-D4 energies, with no thermal terms, above the reactants' complex. None is on the paths above.", "list": [{"between": ["the reactants' complex", "an adduct"], "is_a_saddle": true, "energy_kJ_per_mol": 96.3, "changing_bonds_ang": ["Si–F 1.80", "F–H 4.50"]}, {"between": ["the reactants' complex", "an intermediate with the bond broken and a new group on the centre"], "is_a_saddle": true, "energy_kJ_per_mol": 123.1, "changing_bonds_ang": ["Si–Ge 3.13"]}]}, "starts_in_the_search": 7428, "series": ["Si–GeH₃, with H or GeH₃ on the centre, in which what changes is the number of GeH₃ groups on the centre", "Si–GeH₃, with OH or GeH₃ on the centre, in which what changes is the number of GeH₃ groups on the centre", "Si–GeH₃, with F or GeH₃ on the centre, in which what changes is the number of GeH₃ groups on the centre", "Si–GeH₃, with GeH₃ or OSiH₃ on the centre, in which what changes is the number of OSiH₃ groups on the centre", "Si(GeH₃)₃–GeH₃ with each etchant"], "structures_ang": {"the separate cluster": ["Ge 1.841 -1.456 0.457", "Si -0.002 -0.003 0.002", "Ge -2.052 -1.191 0.312", "Ge 0.139 0.776 -2.253", "Ge 0.071 1.870 1.486", "H 1.792 -1.970 1.913", "H 1.818 -2.680 -0.484", "H 3.182 -0.719 0.255", "H -2.167 -1.719 1.758", "H -2.137 -2.396 -0.649", "H -3.263 -0.273 0.038", "H 0.094 -0.407 -3.244", "H -1.035 1.722 -2.582", "H 1.457 1.546 -2.484", "H 1.375 2.672 1.290", "H -1.120 2.818 1.228", "H 0.008 1.409 2.958"], "the reactants' complex": ["Ge -0.132 -1.620 -2.934", "Si 0.792 -1.753 -0.732", "Ge -0.967 -2.280 0.799", "Ge 2.422 -3.502 -0.672", "Ge 1.848 0.324 -0.198", "O -1.844 2.856 2.242", "O -1.886 1.502 1.754", "F -1.169 3.446 -1.800", "O -0.054 4.068 0.642", "O -2.182 1.445 -0.926", "O 0.068 0.407 3.217", "H -0.715 -2.982 -3.365", "H -1.273 -0.579 -2.996", "H 0.942 -1.207 -3.963", "H -2.036 -1.170 0.844", "H -0.416 -2.481 2.229", "H -1.656 -3.594 0.372", "H 1.779 -4.861 -1.022", "H 3.555 -3.230 -1.685", "H 3.051 -3.616 0.733", "H 0.866 1.502 -0.325", "H 2.401 0.312 1.245", "H 3.035 0.577 -1.152", "H -1.147 1.053 2.256", "H -1.176 3.296 1.641", "H -1.596 2.579 -1.452", "H 0.776 3.567 0.683", "H -0.376 3.928 -0.274", "H -2.016 1.413 0.054", "H -1.769 0.648 -1.299", "H 0.935 0.502 2.791", "H -0.058 -0.553 3.293"], "saddle 1": ["Ge 0.127 2.029 1.582", "Si 0.366 1.261 -0.685", "Ge 2.620 1.265 -1.500", "Ge -0.194 3.507 -1.661", "Ge -1.405 0.292 -2.153", "O 1.364 -1.209 0.700", "O 0.247 -0.532 -0.297", "F 1.260 -3.478 -0.035", "O -1.370 -4.005 0.304", "O -1.731 -1.585 0.982", "O -0.198 -1.306 3.077", "H 0.355 3.555 1.703", "H 1.099 1.353 2.580", "H -1.302 1.751 2.111", "H 2.644 1.491 -3.032", "H 3.414 -0.035 -1.227", "H 3.428 2.431 -0.879", "H -0.370 3.559 -3.208", "H 0.897 4.578 -1.353", "H -1.512 4.123 -1.101", "H -1.975 -1.137 -1.997", "H -0.799 0.392 -3.574", "H -2.606 1.269 -2.090", "H 0.917 -1.162 1.579", "H -1.315 -1.517 1.897", "H 1.311 -2.481 0.293", "H -0.407 -3.950 0.102", "H -1.801 -4.240 -0.533", "H -1.042 -1.111 0.389", "H -1.671 -2.585 0.707", "H -0.271 -0.494 3.606", "H -0.081 -2.029 3.713"], "the products' complex": ["Ge -3.215 0.462 -0.111", "Si -1.269 -0.455 -1.162", "Ge -0.844 -2.644 -0.271", "Ge -1.652 -0.652 -3.524", "Ge 1.700 0.652 -1.573", "O -0.250 2.012 1.414", "O 0.012 0.567 -0.855", "F 1.797 3.071 1.977", "O -0.412 -0.220 2.869", "O 3.558 1.014 1.768", "O 1.941 -1.202 1.901", "H -3.142 0.350 1.425", "H -3.407 1.948 -0.480", "H -4.461 -0.318 -0.585", "H -1.159 -2.729 1.238", "H -1.715 -3.697 -0.992", "H 0.637 -3.039 -0.466", "H -0.523 -1.433 -4.231", "H -1.764 0.733 -4.197", "H -2.973 -1.413 -3.765", "H 1.504 0.663 -3.096", "H 2.261 1.963 -1.019", "H 2.451 -0.593 -1.084", "H -0.366 1.229 2.026", "H -0.145 1.583 0.526", "H 0.873 2.602 1.721", "H -1.133 -0.753 2.499", "H 0.418 -0.640 2.523", "H 2.969 1.799 1.828", "H 3.953 1.070 0.884", "H 2.532 -0.412 1.821", "H 1.825 -1.517 0.991"]}, "run_times": ["search by a learned potential (OrbMol-v2) plus a model of solvation (32 atoms): 728 s on 32 vCPUs (AMD EPYC).", "convergence of saddles, with the descents to their ends, by B3LYP-D4 in C-PCM water, in PySCF, 6 runs (32 atoms): 146 to 2,504 s each on 16 vCPUs (AMD EPYC, Intel Xeon).", "relaxation of the lowest candidates by B3LYP-D4 in C-PCM water, in PySCF, 2 runs (32 atoms): 809 to 1,018 s each on 16 vCPUs (AMD EPYC).", "vibrations by B3LYP-D4 in C-PCM water, in PySCF, 3 runs (32 atoms): 1,455 to 1,661 s each on 32 vCPUs (AMD EPYC, Intel Xeon).", "search by a learned potential (OrbMol-v2) plus a model of solvation, 3 runs (15 to 18 atoms): 27 to 381 s each on 16 vCPUs (AMD EPYC, Intel Xeon).", "relaxation of the lowest candidates by B3LYP-D4 in C-PCM water, in PySCF, 2 runs (17 to 18 atoms): 55 to 540 s each on 8 vCPUs (AMD EPYC, Intel Xeon).", "vibrations by B3LYP-D4 in C-PCM water, in PySCF, 2 runs (17 to 18 atoms): 313 to 345 s each on 16 vCPUs (AMD EPYC, Intel Xeon).", "relaxation of the lowest candidates by B3LYP-D4 in C-PCM water, in PySCF, 3 runs (3 to 15 atoms): 17 to 128 s each on 4 vCPUs (AMD EPYC).", "vibrations by B3LYP-D4 in C-PCM water, in PySCF, 3 runs (3 to 15 atoms): 7 to 336 s each on 4 vCPUs (AMD EPYC).", "search by a learned potential (OrbMol-v2) plus a model of solvation, 2 runs (3 to 4 atoms): 10 to 60 s each on 4 vCPUs (AMD EPYC).", "def2-TZVPD single points in PySCF, in four functionals in SMD water, and in ωB97M-V also in C-PCM and a vacuum, 3 runs (32 atoms): 1,086 to 1,238 s each on 8 vCPUs (AMD EPYC, Intel Xeon).", "def2-TZVPD single points in PySCF, in four functionals in SMD water, and in ωB97M-V also in C-PCM and a vacuum, 5 runs (3 to 18 atoms): 18 to 467 s each on 4 vCPUs (AMD EPYC)."]}